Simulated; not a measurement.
{"formula": "ZrO2", "space_group": "P4_2/nmc", "property": "point defect", "of": {"defect": "Ru on Zr's site"}, "method": {"name": "HSE06 supercell at one k-point, with the atoms relaxed from where r²SCAN left them after a search in PBEsol, and corrected for its size, with r²SCAN's changes of energy in a larger supercell of 144 atoms", "program": "VASP 6.6.1, with our DFT code for the band gap and the permittivities, and pydefect 0.10.1 for the correction", "known_error": "Twelve levels of V to Ni in five semiconductors, none an oxide or halide, lay 0.2 eV too near the valence band on average and up to 0.75; those tests had no larger supercell, no relaxation in the hybrid and no 4d or 5d guest. This method failed a later check on impurities of many sorts, though it would have passed without the cases in Ge. It missed 11 of 52 measured levels, and we allowed at most a fifth. With each missed one put at a band edge, it was off by 17% of the gap on average, and a guess of mid-gap by 24%. That leaves out 54 more, which it hadn't settled or hadn't been run for. Of the 33 in hosts other than Ge it missed 2, and was off by 9%, against that guess's 24%."}, "notes": ["Charges from +4 to −4 were calculated, in a supercell of 60 atoms whose images lie 9.6 Å apart. There, at one mean-value k-point, away from Γ, VASP relaxed 41 defect structures with PBEsol, and then, with r²SCAN, the best at each charge that the defect held. A relaxation stops, often at its first step in the second functional, once it is predicted to gain under 4 meV more in the first or 8 meV in the second, and that gain is counted. One that runs out of steps may have up to 50 meV left. The size correction (after Kumagai and Oba) uses a static permittivity of 18 to 75 by axis.", "The remaining notes are on the crystal's structure and ground state.", "The gap in r²SCAN is typically 20 to 30% too narrow, by our tests."], "caution": "Some of these results are doubtful; see the notes after them.", "values": {"host_band_gap_eV": 5.72, "stable_charges": [4, 2, 1, 0, -1, -4], "further_charges_may_be_stable": true, "transition_levels": [{"charges": "+4/+2", "above_valence_band_eV": 1.07, "below_conduction_band_eV": 4.65}, {"charges": "+2/+1", "above_valence_band_eV": 1.2, "below_conduction_band_eV": 4.51}, {"charges": "+1/0", "above_valence_band_eV": 2.39, "below_conduction_band_eV": 3.33}, {"charges": "0/-1", "above_valence_band_eV": 2.83, "below_conduction_band_eV": 2.88}, {"charges": "-1/-4", "above_valence_band_eV": 4.19, "below_conduction_band_eV": 1.52}], "capture_of_a_carrier": {"charge_before": 0, "captures": "electron", "zero_phonon_line_eV": 2.88, "relaxation_energy_eV": 1.36, "mean_phonon_energy_meV": 62, "huang_rhys_factor": 21.9, "classical_barrier_to_nonradiative_capture_eV": 0.43, "emission_peak_if_radiative_eV": 1.53, "emission_width_at_300_K_eV": 0.75}}, "structure": {"origin_choice": 2, "cell": {"a": 3.601, "c": 5.228}, "sites": [["Zr", "2a", 0.75, 0.25, 0.75], ["O", "4d", 0.25, 0.25, 0.0532]], "relaxed_in": "r²SCAN", "starting_structure": "a calculated one from the Materials Project"}, "ground_state": {"method": "r²SCAN", "program": "our DFT code", "energy_above_hull_meV_per_atom": 27, "magnetic_order": "none"}, "notes_on_the_results": {"notes": ["VASP then relaxed the perfect cell and nine of the defect's structures in HSE06, on the same lattice. The perfect cell's atoms hardly moved. The valence-band top is the perfect cell's highest level, moved by r²SCAN's step from its k-point to the true top. The gap of 5.72 eV is HSE06's by our DFT code on r²SCAN's structure, plus the 0.01 eV by which relaxing widened it at the cell's k-point.", "With r²SCAN, VASP also relaxed the states that are stable or nearly so in a larger supercell, of 144 atoms whose images lie 12.7 Å apart, and corrected them likewise. That changed their energies by +0.82 eV at +4, +0.53 eV at +3, +0.23 eV at +2, +0.02 eV at +1, +0.02 eV at 0, +0.07 eV at −1, +0.10 eV at −2, +0.23 eV at −3 and +0.27 eV at −4. HSE06 wasn't run in that cell, and its energies at those charges are given the same changes. A still larger cell might move a level by up to as much again, either way.", "As the Fermi level rises through the gap, the defect's charge goes from +4 to +2, then +1, then 0, then −1, then −4. (+4/+2) lies 1.07 eV above the valence-band top and 4.65 eV below the conduction-band bottom. It takes more than one electron at once (negative U), and there the charge +3 lies 0.49 eV higher. (+2/+1) lies 1.20 eV above the valence-band top and 4.51 eV below the conduction-band bottom. (+1/0) lies 2.39 eV above the valence-band top and 3.33 eV below the conduction-band bottom. (0/−1) lies 2.83 eV above the valence-band top and 2.88 eV below the conduction-band bottom. (−1/−4) lies 4.19 eV above the valence-band top and 1.52 eV below the conduction-band bottom. It takes more than one electron at once (negative U), and there the charge −2 lies 0.16 eV higher and −3 lies 0.30 eV higher.", "Counting from the valence-band top, the study from r²SCAN's energies, in HSE06's gap of 5.71 eV on r²SCAN's structure, has (+4/+2) at 0.97 eV; (+2/+1) at 1.52 eV; (+1/0) at 2.66 eV; (0/−1) at 3.17 eV; (−1/−4) at 4.19 eV.", "At a charge of −1, with one unpaired electron and 87% of the atoms' spin on one Ru, it has 6 O at 2.02 to 2.14 Å, where Zr had 8 O at 2.07 to 2.40 Å (of which 2 O are now 2.90 Å away), and lies 0.3 Å off the site. At a charge of −4, it has 4 O at 2.03 to 2.07 Å, where Zr had 8 O at 2.07 to 2.40 Å (of which 4 O are now 3.19 to 3.56 Å away), and lies 1.3 Å off the site. At a charge of 0, it has 7 O at 1.95 to 2.51 Å, where Zr had 8 O at 2.07 to 2.40 Å (of which 1 O is now 2.66 Å away). At a charge of +1, with three unpaired electrons and 78% of the atoms' spin on one Ru, it has 6 O at 1.90 to 2.04 Å, where Zr had 8 O at 2.07 to 2.40 Å (of which 2 O are now 3.02 Å away), and lies 0.4 Å off the site. At a charge of +2, with two unpaired electrons and 69% of the atoms' spin on one Ru, it has 6 O at 1.81 to 2.20 Å, where Zr had 8 O at 2.07 to 2.40 Å (of which 2 O are now 2.92 Å away).", "The defect's own relaxation in HSE06 gained 0.06 eV at +4, 0.06 eV at +3, 0.03 eV at +2, 0.01 eV at +1, 0.01 eV at 0, 0.01 eV at −1, 0.03 eV at −2, 0.02 eV at −3 and 0.03 eV at −4.", "At a charge of 0 the defect can capture an electron from the conduction-band bottom, which frees 2.88 eV. The atoms then move, by 3.3 amu^½ Å in mass-weighted distance, and give 1.36 eV to phonons, so the emission peaks at 1.53 eV. Of that relaxation, 0.36 eV is the correction for the cell's size, mostly for the ions' polarisation beyond it. The motion and its forces are only those within the cell. By the forces that set off that motion, the phonons' mean energy is 62 meV, and so the Huang–Rhys factor is 22. That makes the band 0.68 eV wide at half its height in the cold, and 0.75 eV at 300 K. The two states' parabolas cross 0.43 eV up, which is the classical barrier to capture without light. Any error in HSE06's gap passes into these energies. Stiff modes rule the phonons' mean energy, so the Huang–Rhys factor is a lower bound. This isn't the light of a transition within Ru's own d or f shells, which wasn't calculated. In our one test, HSE06 put the emission of C in GaN 0.6 eV too low.", "At a charge of −4 at least one starting structure didn't settle, or rearranged the whole cell, and is left out. Where Ru has a partly filled d or f shell, its levels are less sure, since its starting structures and spins come from semilocal functionals, and a hybrid too can misplace such a shell.", "No charge more positive than +4 was calculated, though it may reach one, so a level may be missing. Each charge's spin was chosen at a k-point that splits degenerate levels, and in PBEsol unless another came close there, so a higher one may be the true one. Only the nearest neighbours are listed, so longer bonds may be left out.", "HSE06 often makes so wide a gap too narrow, by a few tenths of an eV or, in the widest, by over 2 eV, so levels may lie further from one edge or both than is given, and one just inside the true gap may be missed.", "The functionals r²SCAN, HSE06 and DD-RSH-CAM agree that this defect can turn positive (a donor level) or negative (an acceptor level), but not on its charges: in r²SCAN and HSE06 it is stable at a charge of +4, +2, +1, 0, −1 and −4; in DD-RSH-CAM at +4, +1, 0, −1, −2 and −4. A level counts here however deep it is, and needn't dope the crystal. Further charges may be stable in each. Of the levels that can be compared, (0/−1) differs most: r²SCAN, HSE06 and DD-RSH-CAM put it 56%, 49% and 47% of the way up their gaps, and differ by 9% of the gap. These results aren't independent: each hybrid starts from r²SCAN's structures and spins and tries no other charge, and r²SCAN takes HSE06's band edges.", "Across a series of dopants on Zr's site in this crystal, r²SCAN, HSE06 and DD-RSH-CAM mostly agree on the trend of the levels that all three give as values. Among 11 dopants, 37 pairs of those levels have the same charges and lie at least 5% of the gap apart in some functional, and all three put 35 of these pairs in the same order. That leaves out any level that one of them doesn't settle, on which they may agree less. On whether a dopant can turn positive, negative, both or neither anywhere in the gap, they agree for 9 of the 9 whose stable charges all three give.", "The remaining notes are on the crystal's structure and ground state.", "The crystal lies 27 meV per atom above another structure of this formula, a measured one (COD 2300296) in space group P2_1/c."]}, "run_times": {"this_property": ["Our DFT code, r²SCAN single point (6 atoms, 150 k-points): 6 s on 4 vCPUs (Intel Xeon).", "Our DFT code, HSE06 single point with band energies (6 atoms, 72 k-points, bands at 4 k-points): 11 s on 16 vCPUs (AMD EPYC).", "Our DFT code, r²SCAN single point with band energies (6 atoms, 256 k-points, bands at 4 k-points): 9 s on 4 vCPUs (Intel Xeon).", "Our DFT code, r²SCAN DFPT Γ-point phonons, permittivity and Born charges with their ground state (6 atoms, 150 k-points, further k-points of its own for the field's response): 19 s on 4 vCPUs (AMD EPYC).", "pydefect, finite-size charge corrections, 64 runs: 1 to 3 s each on 4 vCPUs (AMD EPYC), summing to 2.2 min.", "Its runs, timed or not, include those on the perfect crystal, and the semilocal search for the defect's structures."]}}